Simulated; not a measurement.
{"formula": "K2GeCl4F2", "space_group": "C2/m", "property": "relaxed structure and formation energy", "method": {"name": "r²SCAN", "program": "dft", "known_error": "On oxides and halides in our tests, it missed measured formation enthalpies by 0.07 eV per atom and volumes by 1% on average. Its competing phases and elements may have used any of our builds. Put on one zero, their energies agreed within 0.13 meV per atom in nine of ten, but about one magnetic run in fifty ended in another state."}, "notes": ["A learned potential took the relaxation's first steps, and DFT finished it. No distortion of lower symmetry was looked for, except any that an order of spins or orbitals brings, so the crystal may be unstable against one.", "The hull is built from a list of measured and predicted phases of these elements, in the same method. Most of those were relaxed by a learned potential and then loosely by DFT, which in a few left the potential's cell as it was.", "The formation energy is relative to bcc K, diamond Ge, Cl₂ molecules and F₂ molecules.", "Our list of phases has no other structure of this formula, so none was compared.", "The gap of a halide in r²SCAN is typically 25 to 35% too narrow, by our tests."], "structure": {"cell": {"a": 11.123, "b": 6.87, "c": 6.834, "beta": 126.86}, "sites": [["K", "4i", 0.25, 0, 0.7931], ["Ge", "2a", 0, 0, 0], ["Cl", "8j", 0.0304, 0.237, 0.265], ["F", "4i", 0.1986, 0, 0.1437]], "relaxed_in": "r²SCAN", "before_relaxation": {"source": "a calculated one, made by putting other elements into a structure from the Materials Project or the Crystallography Open Database and relaxing it with the learned potential PET-OMat", "space_group": "C2/m", "cell": {"a": 11.49, "b": 6.949, "c": 6.851, "beta": 124.87}, "sites": [["K", "4i", 0.2503, 0, 0.7876], ["Ge", "2a", 0, 0, 0], ["Cl", "8j", 0.0322, 0.2359, 0.2662], ["F", "4i", 0.1914, 0, 0.1278]]}}, "values": {"formation_energy_eV_per_atom": -2.046, "energy_above_hull_meV_per_atom": 25, "cohesive_energy_eV_per_atom": 3.44, "band_gap_eV": 3.63, "gap_is_direct": true, "least_direct_gap_eV": 3.63, "density_g_per_cm3": 2.63, "volume_Å3_per_atom": 23.21, "magnetic_order": "none", "dimensions_of_bonding": 3, "is_polar": false, "nearest_neighbours_Å": {"Ge–F": 1.8, "Ge–Cl": 2.3, "K–F": 2.78}, "neighbours": {"K": "3 F (1 at 2.78 and 2 at 3.47 Å) and 8 Cl at 3.25 to 3.36 Å [1 more F at 4.12 Å]", "Ge": "2 F at 1.80 Å (180° apart) and 4 Cl at 2.30 Å [GeF₂Cl₄ octahedron]", "Cl": "1 Ge at 2.30 Å and 4 K at 3.25 to 3.36 Å", "F": "1 Ge at 1.80 Å and 3 K (1 at 2.78 and 2 at 3.47 Å)"}, "shortest_distances_of_other_pairs_Å": {"K–Ge": 3.8}, "lowest_mixture_of_other_formulas": [{"formula": "GeCl4", "space_group": "P2_1/c", "share_of_atoms": 0.37, "formation_energy_eV_per_atom": -1.099, "structure_is_from": "the Materials Project"}, {"formula": "K2GeF6", "space_group": "P-3m1", "share_of_atoms": 0.333, "formation_energy_eV_per_atom": -3.001, "structure_is_from": "the Materials Project"}, {"formula": "KCl", "space_group": "Fm-3m", "share_of_atoms": 0.296, "formation_energy_eV_per_atom": -2.238, "structure_is_from": "the Materials Project"}], "energy_above_that_mixture_meV_per_atom": 25}, "notes_on_the_results": {"notes": ["No moments survive from a start with parallel spins.", "The band gap is direct, at Γ."]}, "run_times": {"relaxation_and_ground_state": ["The learned potential PET-MAD, first guess at the structure, which DFT may not use (9 atoms): 13 s on 4 vCPUs (AMD EPYC).", "r²SCAN single point, 2 runs (9 atoms): 15 s (192 k-points) and 27 s (48 k-points, spin-polarised) on 4 vCPUs (Intel Xeon).", "r²SCAN relaxation (9 atoms, 48 k-points, 5 steps): 19 s on 4 vCPUs (Intel Xeon).", "r²SCAN single point with band energies, 2 runs (9 atoms, 48 k-points): 6 s (bands at 5 k-points) and 17 s (bands at 90 k-points) on 4 vCPUs (Intel Xeon).", "Together these used 6.5 vCPU-minutes."]}}